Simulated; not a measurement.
{"formula": "Ac4Al3VO12", "space_group": "Im-3m", "property": "magnetic ground state among collinear orders", "method": {"name": "r²SCAN+U (U = 1 eV on V)", "program": "dft", "known_error": "On oxides and halides with a U in our tests, it told rightly whether a magnet has a net moment or is an antiferromagnet in 158 of 184, missed measured ordered moments by 0.3 μB on average, and gave an order to 10 of 11 that really have none."}, "notes": ["The moments are spins alone, and a site's is that within a sphere whose radius is about 0.4 of its atom's shortest bond.", "The values with spin–orbit coupling rest on a further run, with no atom moved and the spins started along c. All the others leave it out.", "In our tests on oxides, the gap in r²SCAN with a U missed measured ones by 0.5 eV on average, and was about as often too wide as too narrow."], "caution": "Some of these results are doubtful; see the notes after them.", "values": {"magnetic_order": "ferromagnetic", "kind_of_order_is_decided_in_this_method": false, "net_moment_μB_per_formula_unit": 2.0, "magnetisation_T": 0.099, "site_moments_μB": {"V": 1.51}, "with_spin_orbit": {"sizes_of_spin_moments_μB": {"V": 1.51}, "net_spin_moment_μB_per_formula_unit": 2.0}, "without_it_on_the_same_k_points": {"sizes_of_spin_moments_μB": {"V": 1.51}, "net_spin_moment_μB_per_formula_unit": 2.0}, "list_of_orders": [{"order": "spins opposed in half of the V–V pairs at 6.74 Å", "energy_meV_per_magnetic_atom": -0.1}, {"order": "parallel spins", "energy_meV_per_magnetic_atom": 0}, {"order": "spins opposed in all of the V–V pairs at 6.74 Å", "energy_meV_per_magnetic_atom": 0.0}, {"order": "no moments", "energy_meV_per_magnetic_atom": 1948}]}, "structure": {"cell": {"a": 7.783}, "sites": [["Al", "6b", 0, 0.5, 0.5], ["Ac", "8c", 0.25, 0.25, 0.25], ["V", "2a", 0, 0, 0], ["O", "12d", 0.25, 0, 0.5], ["O", "12e", 0.2573, 0, 0]], "relaxed_in": "r²SCAN+U (U = 1 eV on V)", "starting_structure": "a calculated one from the Alexandria database"}, "ground_state": {"method": "r²SCAN+U", "program": "dft", "energy_above_hull_meV_per_atom": 4}, "notes_on_the_results": {"notes": ["By their coarse meshes of k-points, the list's energies can be several meV off.", "The lowest orders that were compared lie within 1 meV per magnetic atom of each other, so in this method the crystal would order only below about 10 K, if at all, unless other pairs of spins couple more strongly.", "The magnetic order is undecided, since the lowest states are too close to rank with confidence. One of them has opposed spins and no net moment, and the values are for another.", "This is the lowest state found from four collinear starts. The list's distances and energies, per V, are from rougher runs with fewer k-points, on the structure relaxed from parallel spins. With the full k-points, and relaxed only where that promised a gain, the best other state lies within 0.1 meV per V of it. In the list, the state at +1948 is a metal.", "The electrons with a U may settle in several states, and this is the lowest that a search found in this cell. The orbitals with a U have less symmetry than the starting structure, and the atoms were free to follow. A run that starts from free atoms' orbitals, with high parallel spins, ends instead in a metal. That lies 24 meV per atom above the lowest state that a search of the orbitals finds, with both on a starting guess that a learned potential had relaxed and DFT hadn't."]}}